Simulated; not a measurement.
{"formula": "FrAuBr2Cl", "space_group": "I4/mmm", "property": "band gap", "method": {"name": "HSE06, without phonons or spin–orbit coupling, but for the values that name the coupling", "program": "dft", "known_error": "In our one test on a compound with trivalent Cu, Ag or Au, the mixed-valent AgO, HSE06's gap was a few tenths of an eV narrower than the measured one, though it often overstates other metals' gaps between d levels."}, "notes": ["HSE06's band edges were sought on its k-mesh, at points where the ground state's bands lie at or near their edges, and where its own levels pointed to a narrower gap. So a place that symmetry doesn't fix is usually taken from those bands, and is only rough.", "The change that spin–orbit coupling makes to the gap is from HSE06 made self-consistent with it.", "Coordinates of k are in the reciprocal axes of the conventional cell.", "The remaining notes are on the crystal's structure and ground state.", "Nearly all the compounds of Fr from which the hull is built are copies of like elements' compounds, so a missing competing phase is likelier than usual."], "values": {"band_gap_eV": 0.85, "gap_type": "indirect, but nearly direct", "valence_top_at": "near k = (0.42, 0, 0.02)", "conduction_bottom_at": "near k = (0.49, 0, 0.08)", "least_direct_gap_eV": 0.88, "least_direct_gap_at": "near k = (0.46, 0, 0.04)", "band_gap_with_spin_orbit_eV": 0.82, "least_direct_gap_with_spin_orbit_eV": 0.85}, "structure": {"cell": {"a": 7.685, "c": 11.01}, "sites": [["Fr", "4d", 0, 0.5, 0.25], ["Au", "2a", 0, 0, 0], ["Au", "2b", 0, 0, 0.5], ["Br", "8h", 0.2289, 0.2289, 0], ["Cl", "4e", 0, 0, 0.2895]], "relaxed_in": "r²SCAN+rVV10", "starting_structure": "a guess, made by putting other elements into another crystal's structure, with its cell estimated from like compounds, by learned potentials and a fit to DFT's volumes"}, "ground_state": {"method": "r²SCAN+rVV10", "program": "dft", "energy_above_hull_meV_per_atom": 0, "band_gap_eV": 0.51, "band_gap_with_spin_orbit_eV": 0.48, "magnetic_order": "none"}, "notes_on_the_results": {"notes": ["At their nearest, the two edges' k-points lie 0.07 Å⁻¹ apart.", "The coupling changes the ground state's gap by at most a third, and on average narrows its direct gaps by under a third of the least one, so the bands are taken not to be inverted by it.", "In hindsight, the test on AgO probably shows no error of HSE06's."]}, "run_times": {"this_property": ["HSE06 single point with band energies (10 atoms, 75 k-points, bands at 4 k-points): 36 s on 32 vCPUs (Intel Xeon).", "HSE06 single point with band energies (10 atoms, 3×3×3 k-mesh, bands at 4 k-points): 21 s on 16 vCPUs (Intel Xeon).", "HSE06+SOC single point with band energies (10 atoms, 75 k-points, bands at 4 k-points): 1.8 h on 32 vCPUs (Intel Xeon).", "Together these used 59 vCPU-hours."]}}